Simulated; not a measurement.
{"formula": "CaMoSiO5", "space_group": "C2/c", "property": "orbital make-up of the electronic states", "method": {"name": "r²SCAN+U (U = 2.7 eV on Mo), with Löwdin's projections of the states", "program": "our DFT code", "known_error": "In our tests on eleven compounds of Cr to Ni, VASP's U, which acts on other orbitals than our DFT code's, gave the d states 1 to 9 points more of the valence edge, in one made the lowest empty state another band's, and moved the d states' centre up by up to 0.4 eV and the anion's p down by up to 0.6 in the five where those were compared, while another choice of orbitals often changes a share by 10 to 60% of itself."}, "notes": ["Our DFT code projects the states on free atoms' orbitals, made orthogonal by Löwdin's method, and our own script averages over energy, so counts and shares are approximate.", "A shell's centre is the mean energy of the middle 80% of its filled states, over all its element's atoms, and its marks are the means around their 10% and 90% points. Its count includes its share of the bonds, so a formally empty shell has one too.", "What a shell has below the lowest energy that is counted, as in the 2s bands of N, O and F, is left out, so its count can be short.", "Energies are from the valence-band top, and states are counted down to −12 eV. A shell may have gaps between its marks, so its centre is a mean and needn't be a level. Weight in a distant band can pull a mark far out, and the centre too.", "The U lowers the filled states of the shell that it acts on and raises the empty ones, so these figures depend on its size.", "The shares of the highest filled and the lowest empty state are means over any states that are degenerate with them. Those within 0.3 eV can differ, since a flatter band nearby can outweigh that state.", "The rest of the states lies in shells that aren't named, such as most elements' outer s, or in no orbital, as between the atoms. Most metals' empty p shells aren't projected on, so their neighbours' counts and shares take in part of that weight.", "The empty d shell of Ca is projected on for the shares, and not for the counts.", "The d shell of Ca is wide enough to take in part of the neighbours' states, so its weight in the filled states can be too high.", "The remaining notes are on the crystal's structure and ground state.", "The gap in r²SCAN+U may be too narrow, but a U on Mo or W can also open a gap in a crystal that is really a metal.", "r²SCAN+U can choose the wrong magnetic order, or give one to a crystal that really has none."], "caution": "The crystal's structure or ground state is in some doubt; see the notes after the results.", "values": {"filled_shells": {"Mo 4d": {"electrons_per_atom": 3.7, "centre_eV": -4.14, "lower_mark_eV": -7.1, "upper_mark_eV": -0.5}, "Si 3p": {"electrons_per_atom": 0.9, "centre_eV": -5.9, "lower_mark_eV": -6.9, "upper_mark_eV": -3.7}, "O 2p": {"electrons_per_atom": 5.1, "centre_eV": -4.34, "lower_mark_eV": -6.9, "upper_mark_eV": -2.6}}, "shares_within_0.3_eV_of_the_valence_band_top_percent": {"Mo 4d": 55, "O 2p": 40, "Ca 3d": 1, "Si 3p": 1, "the rest": 4}, "shares_within_0.3_eV_of_the_conduction_band_bottom_percent": {"Mo 4d": 70, "O 2p": 24, "Ca 3d": 1, "Si 3p": 1, "the rest": 4}, "shares_of_the_highest_filled_state_percent": {"Mo 4d": 52, "O 2p": 43, "Ca 3d": 1, "the rest": 3}, "shares_of_the_lowest_empty_state_percent": {"Mo 4d": 72, "O 2p": 20, "Ca 3d": 2, "the rest": 5}}, "structure": {"cell": {"a": 6.664, "b": 8.866, "c": 7.207, "beta": 114.07}, "sites": [["Ca", "4e", 0, 0.3335, 0.25], ["Mo", "4a", 0, 0, 0], ["Si", "4e", 0, 0.681, 0.25], ["O", "4e", 0, 0.0755, 0.25], ["O", "8f", 0.109, 0.2167, 0.6261], ["O", "8f", 0.1786, 0.4346, 0.9099]], "relaxed_in": "r²SCAN+U (U = 2.7 eV on Mo)", "starting_structure": "a calculated one from the Alexandria database"}, "ground_state": {"method": "r²SCAN+U", "program": "our DFT code", "energy_above_hull_meV_per_atom": 18, "magnetic_order": "antiferromagnetic"}, "notes_on_the_results": {"notes": ["The remaining notes are on the crystal's structure and ground state.", "The electrons with a U may settle in several states, and this is the lowest that a search found in this cell."]}, "run_times": {"this_property": ["Our DFT code, r²SCAN+U single point with density of states, 2 runs (32 atoms, 100 k-points, 567-point k-mesh for the density of states, spin-polarised): 1.8 to 2.0 min each on 16 vCPUs (AMD EPYC).", "Of these, the runs added for the analysis of the shells (methods run: r²SCAN+U) used 32 vCPU-minutes.", "Of these, the runs added for the analysis of the band edges (methods run: r²SCAN+U) used 29 vCPU-minutes.", "A calculation may also rest on runs that weren't added for it."]}}